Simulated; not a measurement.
{"formula": "ZrSnSe3S", "space_group": "Pmn2_1", "property": "effective masses", "method": {"name": "r²SCAN+rVV10 without spin–orbit coupling or phonons, as the bare bands' conductivity masses, averaged over each edge's carriers at 300 K", "program": "The DFT code and BoltzTraP2 26.3.1", "known_error": "Our tests don't cover masses that fail their checks, or that are from a gap under 0.1 eV."}, "notes": ["The remaining notes are on the crystal's structure and ground state.", "With spin–orbit coupling a gap in r²SCAN+rVV10 is usually too narrow, so it needn't be nearer the real one than the gap without."], "caution": "Some of these results are doubtful; see the notes after them.", "structure": {"cell": {"a": 3.763, "b": 6.657, "c": 12.329}, "sites": [["Zr", "2a", 0, 0.0911, 0], ["Sn", "2a", 0, 0.4014, 0.4752], ["Se", "2a", 0, 0.0628, 0.3603], ["Se", "2a", 0, 0.4161, 0.8579], ["Se", "2a", 0, 0.7376, 0.1124], ["S", "2a", 0, 0.7494, 0.6035]], "relaxed_in": "r²SCAN+rVV10", "starting_structure": "a calculated one from the Open Quantum Materials Database"}, "values": {"electron_mass_mₑ": null, "hole_mass_mₑ": null}, "ground_state": {"method": "r²SCAN+rVV10", "program": "dft", "energy_above_hull_meV_per_atom": 74, "magnetic_order": "none"}, "notes_on_the_results": {"notes": ["Carrier masses, by BoltzTraP2 on the DFT code's bands in r²SCAN+rVV10 without spin–orbit coupling, whose gap is 0.12 eV. They are averaged over the carriers in all of a band edge's valleys at 300 K, with one relaxation time. Below, k is in the reciprocal axes of the conventional cell. The figures in these notes are only a guide, and aren't given as values.", "Electrons, whose edge lies at a point near k = (0.47, 0.5, 0): 0.31 mₑ along b, 0.49 along a and 6.23 along c, with a harmonic mean of 0.55. Within the layers the mass runs from 0.31 mₑ along b to 0.49 along a, with a harmonic mean of 0.38. Their band comes within 0.02 eV of that edge at the zone-boundary point k = (0.5, 0.5, 0.5). Their density-of-states mass, with all bands and valleys, is 1.41 mₑ. At the edge's own wavevector, the next band lies 0.11 eV higher. Among the states within 0.1 eV of the edge, that vertical distance falls to zero.", "Holes, whose edge lies at Γ: 0.39 mₑ along a, 0.92 along c and 3.80 along b, with a harmonic mean of 0.77. Within the layers the mass runs from 0.39 mₑ along a to 3.80 along b, with a harmonic mean of 0.71. Their density-of-states mass, with all bands and valleys, is 1.82 mₑ. At the edge's own wavevector, the next band lies 0.03 eV lower. Among the states within 0.1 eV of the edge, that vertical distance falls to zero.", "The interpolation failed our checks on a uniform k-mesh of 180 points, so these masses are from one of 1,280, with any finer points near the band edges.", "These masses aren't settled, since they fail our usual checks: an interpolated band edge lies 23 meV from the calculated one.", "The remaining notes are on the crystal's structure and ground state.", "The crystal's relaxation moved far from the starting structure.", "In r²SCAN+rVV10, a gap as narrow as this crystal's is often half the real one, or less.", "Spin–orbit coupling takes the ground state's density of states at the Fermi level from 0.00 to 0.04 per eV per atom."]}, "run_times": {"this_property": ["r²SCAN+rVV10 single point with band energies, 27 runs (12 atoms, 72 k-points): from 12 s (bands at 42 k-points) to 1.9 min (bands at 1,376 k-points) on 16 vCPUs (AMD EPYC), summing to 28 min.", "r²SCAN+rVV10 single point with band energies, 3 runs (12 atoms, 72 k-points, bands at 1 k-point): 15 to 19 s each on 4 vCPUs (AMD EPYC), summing to 49 s.", "BoltzTraP2, band interpolation and Boltzmann transport (12 atoms, 7 bands, 730 irreducible k-points): 23 s on 4 vCPUs (AMD EPYC).", "BoltzTraP2, band interpolation and Boltzmann transport, 2 runs (12 atoms, 7 bands): 85 s (2,028 irreducible k-points) and 10 min (5,459 irreducible k-points) on 32 vCPUs.", "Together these used 14 vCPU-hours."]}}